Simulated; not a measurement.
{"formula": "Ti4CrBi2", "space_group": "I4/mcm", "property": "orbital make-up of the electronic states", "method": {"name": "r²SCAN, with Löwdin's projections of the states", "program": "our DFT code", "known_error": "In our tests on 61 crystals, our DFT code and VASP agreed within 0.05 eV on a centre and 1 point on a share nine times in ten, but another choice of orbitals often changes a share by 10 to 60% of itself, and typically moves a centre by 0.1 eV, or by 0.3 for an early metal's d and 0.7 for a metal's p."}, "notes": ["Our DFT code projects the states on free atoms' orbitals, made orthogonal by Löwdin's method, and our own script averages over energy, so counts and shares are approximate.", "A shell's centre is the mean energy of the middle 80% of its filled states, over all its element's atoms, and its marks are the means around their 10% and 90% points. Its count includes its share of the bonds, so a formally empty shell has one too.", "Energies are from the Fermi level, and states are counted down to −17 eV. A shell may have gaps between its marks, so its centre is a mean and needn't be a level. Weight in a distant band can pull a mark far out, and the centre too.", "Densities of states are of both spins, and are converged to about 5%, except beside narrow peaks and in dips. Those at the Fermi level are averaged over about 0.1 eV, so beside a steep edge they take in its tail.", "The rest of the states lies in shells that aren't named, such as most elements' outer s, or in no orbital, as between the atoms. Most metals' empty p shells aren't projected on, so their neighbours' counts and shares take in part of that weight.", "These states are calculated without spin–orbit coupling, which would split Bi 6p.", "The remaining notes are on the crystal's structure and ground state.", "r²SCAN can give a metal moments that are too large, or that the real one lacks, and can choose the wrong order."], "structure": {"cell": {"a": 10.515, "c": 5.113}, "sites": [["Ti", "16k", 0.079, 0.1925, 0], ["Cr", "4a", 0, 0, 0.25], ["Bi", "8h", 0.1416, 0.6416, 0]], "relaxed_in": "r²SCAN", "starting_structure": "a calculated one from the Materials Project"}, "values": {"filled_shells": {"Ti 3d": {"electrons_per_atom": 2.9, "centre_eV": -1.49, "lower_mark_eV": -3.4, "upper_mark_eV": -0.4}, "Cr 3d": {"electrons_per_atom": 5.2, "centre_eV": -1.85, "lower_mark_eV": -3.0, "upper_mark_eV": -0.8}, "Bi 6s": {"electrons_per_atom": 1.7, "centre_eV": -11.15, "lower_mark_eV": -11.8, "upper_mark_eV": -8.0}, "Bi 6p": {"electrons_per_atom": 3.8, "centre_eV": -2.78, "lower_mark_eV": -4.6, "upper_mark_eV": -0.8}}, "states_at_the_fermi_level_per_eV_per_atom": 0.25, "mean_states_per_eV_per_atom_in_ranges_from_the_fermi_level": {"−1.5 to 0 eV": 1.02, "−0.3 to 0 eV": 0.46, "0 to 0.3 eV": 0.22, "0 to 1.5 eV": 1.14}, "shares_at_the_fermi_level_percent": {"Ti 3d": 66, "Cr 3d": 16, "Bi 6p": 12, "the rest": 4}, "states_at_the_fermi_level_per_eV_per_atom_of_its_element": {"Ti 3d": 0.29, "Cr 3d": 0.28, "Bi 6s": 0.004, "Bi 6p": 0.11}}, "ground_state": {"method": "r²SCAN", "program": "our DFT code", "energy_above_hull_meV_per_atom": 0, "magnetic_order": "ferrimagnetic"}, "notes_on_the_results": {"notes": ["Within 1.5 eV of the Fermi level the density of states, per eV and atom and averaged over about 0.1 eV, is highest (1.67) at +1.40 eV. Within 1.5 eV of the Fermi level it is lowest (0.20) at +0.15 eV."]}, "run_times": {"this_property": ["Our DFT code, r²SCAN single point with density of states (14 atoms, 8×8×8 k-mesh, 14×14×14 k-mesh for the density of states, spin-polarised): 3.0 min on 16 vCPUs (AMD EPYC)."]}}